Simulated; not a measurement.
{"formula": "Ba8Pd2Ag", "space_group": "C2/m", "property": "Bader charges", "method": {"name": "r²SCAN, with Bader's analysis of the density", "program": "our DFT code", "known_error": "In our tests on over 100 crystals, our DFT code's and VASP's mean charges of an element differed by 0.01 e in the median, and by about 0.3 e at most, in perchlorates, where our DFT code's match a calculation with all the electrons."}, "notes": ["Sites are numbered by element in the order of the structure's list, and are given only where an element's atoms differ by 0.05 e or more.", "A Bader charge is not an oxidation state: in a salt it's usually smaller, and in an alloy it also counts how the atoms share the space.", "Our own script averages the atoms' charges, and gives any maximum of the density on a bond between two like atoms of a non-metal or metalloid to those atoms."], "caution": "Some of these results are doubtful; see the notes after them.", "values": {"mean_charges_e": null}, "structure": {"cell": {"a": 14.626, "b": 11.367, "c": 6.784, "beta": 91.87}, "sites": [["Ba", "4i", 0.1779, 0, 0.7293], ["Ba", "4i", 0.3939, 0, 0.255], ["Ba", "8j", 0.1124, 0.2267, 0.2376], ["Pd", "4i", 0.3902, 0, 0.7556], ["Ag", "2a", 0, 0, 0]], "relaxed_in": "r²SCAN", "starting_structure": "a calculated one from the Alexandria database"}, "ground_state": {"method": "r²SCAN", "program": "our DFT code", "energy_above_hull_meV_per_atom": 59, "magnetic_order": "ferromagnetic", "kind_of_order_is_decided_in_this_method": false}, "notes_on_the_results": {"notes": ["A run for this analysis departs from the ground state's: a moment differs by 0.70 μB. So one of the two isn't converged, or they are in different states. For that reason its figures, which follow, don't count as the crystal's values.", "Bader charges, in e, as each element's mean: Ba +0.66, Pd −1.75 and Ag −1.77.", "Where an element's atoms differ, their charges by site are: Ba1 +0.43, Ba2 +0.92 and Ba3 +0.64.", "The atoms' regions have mean volumes, in Å³, of: Ba 51.4, Pd 46.6 and Ag 58.9.", "The remaining notes are on the crystal's structure and ground state.", "The magnetic order is undecided, since no order with opposed spins was tried. DFT often gives a metal weak moments that the real one lacks, so this one's may not be real."]}, "run_times": {"this_property": ["Our DFT code, r²SCAN single point with Bader charges (11 atoms, 180 k-points, spin-polarised): 4.5 min on 16 vCPUs (AMD EPYC)."]}}